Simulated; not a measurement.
{"material": "amorphous SiO₂/largely crystalline HfO₂ with an oxide layer of 75% In and 25% La", "family": "dipole layers between amorphous silica and largely crystalline hafnia", "design": {"dopant": "La", "codopant": "In", "share": 75}, "added_cations_1e14_per_cm2": {"In": 5.44, "La": 1.81}, "method": "Learned potentials made this structure. NEP89 quenched the two films, and PET-MAD relaxed them, and then, with every mass set to 25 u, melted the middle of the stack at 5000 K, held it at 3200 K for 4.5 ps, cooled it to 1400 K in 9 ps and then to 100 K, and relaxed it. r²SCAN at 500 eV (PAW, Γ point, dipole correction) then relaxed it for up to 12 steps, towards 0.12 eV/Å. Atoms tagged 0 stayed where the potentials put them, and those tagged 2 moved as one body. The undoped stacks' and crystalline oxides' values were calculated beforehand in the DFT code, with the same PAW files. A threshold shift is the vacuum step of a blank, which is the same stack with a layer of HfO₂, less this stack's.", "check_against_measurements": "This method missed its check: for six elements, differences between mean shifts were 0.32 V off, where 0.25 was allowed and predicting no change gives 0.44. That supports a large change's direction, and not its size. The other quantities are unchecked. No measured shift was compared for In.", "limits": "There is no silicon channel, gate metal or fixed charge, and the layer was put at the interface by hand. The potentials have no explicit long-range electrostatics. PET-MAD's energies favour large dipoles more than r²SCAN's do, so it probably exaggerates differences between layers. The slab's free faces can set its gap. The melt's height is fixed by an assumed volume for each oxide, which the added thickness mostly repeats.", "note": "This is one small glass. Its step scatters from glass to glass by 0.6 to 1.2 V, depending on the layer, so only the mean of many is a prediction. A state's shares are as the DFT code divides it among the atoms, and another division would give other shares.", "zero_of_the_shifts": "The blank only adds HfO₂ to HfO₂, which should shift nothing, yet its vacuum step lies 0.26 ± 0.05 V from that of the stack with no layer, for an unknown cause. So the zero of these shifts is unsure by about that much, and those from the blank were mostly more negative than the measured ones. This layer's mean shift is negative from the blank and positive from the stack with no layer, so the calculation doesn't show which way it moves a threshold.", "threshold_shift_of_all_cells_V": {"mean": -0.252, "standard_error": 0.069, "cells": 127, "mean_from_the_stack_with_no_layer": 0.016}, "r2SCAN": {"vacuum_step_hafnia_less_silica_eV": -1.59, "slab_gap_eV": 3.438, "highest_filled_state_shares": {"O": 0.95, "Si": 0.01, "Hf": 0.03, "In": 0.02, "La": 0.0}, "lowest_empty_state_shares": {"O": 0.57, "Si": 0.02, "Hf": 0.06, "In": 0.33, "La": 0.02}, "threshold_shift_V": -0.267, "largest_force_left_eV_per_angstrom": 0.067, "dopants": {"In": {"effective_coordination_number": 5.18, "oxygen_bond_angstrom": 2.164, "share_of_its_oxygens_on_Si": 0.17, "share_of_its_oxygens_on_Hf": 0.78}, "La": {"effective_coordination_number": 5.53, "oxygen_bond_angstrom": 2.455, "share_of_its_oxygens_on_Si": 0.25, "share_of_its_oxygens_on_Hf": 0.58}}, "Si_O_Si_bridges": 44, "oxygens_on_one_Si": 8, "O_O_bonds": 0}, "structure_from_the_learned_potentials": {"cell_angstrom": [10.5, 10.5, 29.0], "elements": "O O Si O Si O O O O O Si Si O O O O O O O Si O O Si O O O O O Si O O O O Si O Si O Si O O Si O O O Si O O O Si O Si Si Si Si Si O O O O O O O O O Si Si Si Si O Si O Si Hf O O O Hf Hf O O O O O O Hf Hf O O O O O O O O O O O O O O O Hf Hf O O Hf Hf O O Hf Hf O O O Hf O O Hf Hf Hf O Hf O O O O O Hf O O Hf Hf O Hf O O O O Hf Hf O O Hf Hf O In O O O O O In O O La O In In O O In In O La", "tags": "00010011011110000011101100110101000001010110010010111111110011111000000011221221212122212111122122222211211112222122112211212112221121111212111211111111111111111111", "positions_angstrom": [[3.497, 2.172, 6.258], [4.709, 10.22, 8.585], [0.591, 2.062, 8.62], [7.475, 2.575, 9.283], [2.102, 1.363, 6.268], [1.678, 7.81, 5.16], [0.777, 2.05, 10.223], [5.241, 2.13, 13.7], [9.574, 1.588, 8.276], [8.588, 0.474, 10.545], [6.979, 4.046, 9.714], [9.478, 5.296, 11.337], [5.576, 3.834, 10.507], [1.025, 2.388, 5.603], [9.637, 4.157, 6.351], [4.038, 8.484, 5.812], [7.383, 0.137, 8.227], [5.687, 0.768, 6.418], [4.057, 5.815, 13.122], [5.602, 6.271, 13.283], [10.305, 6.051, 10.157], [10.448, 8.305, 8.893], [4.787, 2.455, 10.118], [8.167, 4.639, 10.625], [1.365, 6.654, 7.541], [8.922, 6.267, 7.972], [8.123, 7.574, 10.045], [2.503, 8.292, 9.705], [2.509, 8.99, 5.918], [2.25, 10.222, 14.796], [2.26, 10.498, 5.393], [3.27, 2.488, 10.615], [4.19, 7.248, 8.189], [8.236, 1.189, 9.095], [9.948, 6.637, 5.625], [6.011, 10.142, 7.559], [7.526, 5.428, 5.931], [4.076, 8.645, 9.319], [5.747, 3.474, 6.333], [3.02, 8.238, 12.863], [4.978, 2.168, 6.872], [8.962, 6.495, 12.318], [0.774, 7.774, 14.016], [4.911, 2.234, 8.516], [9.001, 5.64, 6.48], [5.487, 7.957, 13.563], [5.216, 6.1, 6.293], [1.629, 1.094, 7.817], [0.673, 3.681, 13.4], [0.963, 3.523, 7.98], [4.502, 8.742, 12.459], [9.437, 7.078, 9.237], [5.766, 1.084, 12.588], [1.968, 1.812, 11.32], [7.794, 7.41, 11.636], [6.343, 5.416, 14.397], [6.274, 5.179, 17.899], [1.729, 2.591, 12.748], [6.573, 4.87, 8.386], [2.074, 9.091, 7.471], [3.799, 7.057, 15.778], [5.563, 1.32, 11.007], [2.162, 0.258, 11.641], [6.444, 6.536, 11.868], [8.493, 10.452, 12.081], [6.244, 4.941, 6.779], [4.938, 7.596, 6.821], [1.471, 7.997, 8.466], [6.199, 8.6, 7.093], [1.042, 6.544, 5.942], [1.518, 5.007, 5.658], [0.704, 3.779, 6.378], [9.736, 9.139, 19.705], [7.965, 2.774, 19.952], [6.273, 6.612, 22.025], [9.773, 4.089, 21.835], [6.213, 3.919, 19.601], [8.022, 5.496, 22.317], [8.018, 9.376, 23.77], [2.61, 0.223, 18.089], [6.272, 4.087, 21.833], [9.668, 2.606, 18.145], [2.772, 6.611, 22.026], [4.622, 10.182, 16.2], [4.522, 5.497, 22.317], [1.021, 0.249, 22.302], [8.025, 6.937, 23.837], [7.983, 0.04, 20.164], [9.771, 1.368, 22.017], [10.402, 4.271, 12.092], [9.73, 7.829, 18.146], [1.0, 5.277, 20.205], [2.675, 5.341, 18.153], [4.52, 9.376, 23.774], [4.522, 6.936, 23.84], [0.951, 0.082, 20.134], [6.269, 9.34, 21.821], [4.52, 4.123, 23.786], [9.772, 6.614, 22.015], [4.52, 1.681, 23.831], [9.772, 9.343, 21.819], [6.273, 8.086, 23.407], [2.549, 6.572, 14.213], [4.556, 10.195, 20.088], [2.772, 9.337, 21.82], [8.002, 6.6, 18.344], [9.756, 3.946, 19.661], [1.268, 2.831, 19.436], [6.542, 10.438, 18.033], [1.021, 5.497, 22.316], [9.772, 8.084, 23.402], [1.023, 4.123, 23.787], [1.021, 1.68, 23.833], [1.49, 4.876, 14.145], [2.772, 8.086, 23.408], [2.771, 1.364, 22.015], [7.355, 0.837, 12.885], [0.757, 1.26, 18.224], [9.772, 2.83, 23.415], [6.271, 2.829, 23.413], [8.88, 9.644, 15.38], [0.976, 6.595, 18.462], [8.02, 4.122, 23.789], [1.285, 7.482, 16.599], [2.77, 4.087, 21.832], [1.06, 8.057, 19.859], [7.998, 7.986, 19.906], [4.52, 0.248, 22.301], [1.017, 6.936, 23.837], [6.271, 1.364, 22.019], [8.018, 1.428, 18.394], [2.838, 4.076, 19.73], [8.021, 1.681, 23.835], [2.656, 9.421, 19.721], [4.332, 2.748, 19.453], [4.834, 10.271, 12.946], [6.142, 7.808, 18.159], [1.02, 9.375, 23.773], [9.558, 1.113, 15.084], [8.021, 0.25, 22.302], [3.279, 8.059, 18.412], [4.591, 5.264, 20.168], [6.398, 9.254, 19.655], [2.772, 2.83, 23.411], [6.384, 2.592, 18.002], [3.718, 1.14, 14.828], [10.077, 2.891, 14.268], [9.813, 5.362, 18.216], [9.848, 0.14, 12.977], [4.259, 2.503, 16.27], [9.648, 0.023, 18.246], [4.635, 1.216, 17.923], [8.085, 7.066, 16.317], [7.987, 1.695, 16.13], [6.675, 8.935, 15.895], [7.966, 5.266, 20.055], [9.936, 7.895, 15.71], [1.288, 9.562, 13.048], [0.586, 1.192, 16.267], [7.9, 8.925, 12.211], [2.882, 8.967, 16.429], [4.491, 6.407, 17.816], [4.772, 8.625, 10.822], [6.34, 3.494, 15.718]]}, "structure_after_r2SCAN": {"cell_angstrom": [10.5, 10.5, 29.0], "elements": "O O Si O Si O O O O O Si Si O O O O O O O Si O O Si O O O O O Si O O O O Si O Si O Si O O Si O O O Si O O O Si O Si Si Si Si Si O O O O O O O O O Si Si Si Si O Si O Si Hf O O O Hf Hf O O O O O O Hf Hf O O O O O O O O O O O O O O O Hf Hf O O Hf Hf O O Hf Hf O O O Hf O O Hf Hf Hf O Hf O O O O O Hf O O Hf Hf O Hf O O O O Hf Hf O O Hf Hf O In O O O O O In O O La O In In O O In In O La", "tags": "00010011011110000011101100110101000001010110010010111111110011111000000011221221212122212111122122222211211112222122112211212112221121111212111211111111111111111111", "positions_angstrom": [[3.497, 2.172, 6.258], [4.709, 10.22, 8.585], [0.591, 2.062, 8.62], [7.459, 2.56, 9.271], [2.102, 1.363, 6.268], [1.678, 7.81, 5.16], [0.756, 2.07, 10.223], [4.977, 2.082, 13.485], [9.574, 1.588, 8.276], [8.53, 0.42, 10.495], [6.985, 4.034, 9.703], [9.469, 5.321, 11.293], [5.604, 3.81, 10.529], [1.025, 2.388, 5.603], [9.637, 4.157, 6.351], [4.038, 8.484, 5.812], [7.383, 0.137, 8.227], [5.687, 0.768, 6.418], [3.865, 5.754, 12.873], [5.43, 6.146, 12.961], [10.281, 6.14, 10.162], [10.448, 8.305, 8.893], [4.765, 2.477, 10.101], [8.213, 4.595, 10.568], [1.365, 6.654, 7.541], [8.922, 6.267, 7.972], [8.087, 7.626, 9.978], [2.497, 8.303, 9.699], [2.509, 8.99, 5.918], [1.948, 10.216, 14.446], [2.26, 10.498, 5.393], [3.245, 2.618, 10.588], [4.19, 7.248, 8.189], [8.236, 1.189, 9.095], [9.948, 6.637, 5.625], [6.011, 10.142, 7.559], [7.526, 5.428, 5.931], [4.065, 8.654, 9.267], [5.747, 3.474, 6.333], [2.959, 8.234, 12.694], [4.978, 2.168, 6.872], [8.792, 6.445, 12.269], [0.572, 7.668, 13.44], [4.911, 2.234, 8.516], [9.001, 5.64, 6.48], [5.418, 7.796, 13.352], [5.216, 6.1, 6.293], [1.629, 1.094, 7.817], [0.586, 3.675, 13.281], [0.963, 3.523, 7.98], [4.459, 8.677, 12.332], [9.41, 7.114, 9.214], [5.641, 1.013, 12.496], [1.988, 1.851, 11.262], [7.66, 7.37, 11.527], [6.242, 5.235, 13.963], [6.136, 5.236, 17.382], [1.709, 2.527, 12.764], [6.573, 4.87, 8.386], [2.074, 9.091, 7.471], [3.701, 7.133, 15.402], [5.456, 1.247, 10.917], [2.264, 0.301, 11.503], [6.307, 6.47, 11.569], [8.374, 10.401, 12.007], [6.244, 4.941, 6.779], [4.938, 7.596, 6.821], [1.471, 7.997, 8.466], [6.199, 8.6, 7.093], [1.042, 6.544, 5.942], [1.518, 5.007, 5.658], [0.704, 3.779, 6.378], [9.553, 9.298, 19.112], [7.775, 2.954, 19.418], [6.064, 6.817, 21.45], [9.564, 4.294, 21.26], [6.019, 4.039, 19.079], [7.814, 5.702, 21.742], [7.81, 9.581, 23.196], [2.363, 0.309, 17.576], [6.064, 4.293, 21.258], [9.478, 2.754, 17.634], [2.564, 6.817, 21.452], [4.388, 10.372, 15.792], [4.313, 5.703, 21.742], [0.812, 0.454, 21.728], [7.817, 7.142, 23.262], [7.806, 0.202, 19.608], [9.563, 1.574, 21.442], [10.558, 4.371, 11.92], [9.581, 7.976, 17.537], [0.793, 5.475, 19.632], [2.453, 5.426, 17.576], [4.311, 9.582, 23.2], [4.314, 7.141, 23.265], [0.743, 0.248, 19.595], [6.061, 9.545, 21.246], [4.312, 4.328, 23.211], [9.564, 6.82, 21.44], [4.311, 1.886, 23.257], [9.564, 9.548, 21.244], [6.064, 8.292, 22.832], [2.337, 6.558, 13.986], [4.362, 10.375, 19.46], [2.564, 9.543, 21.246], [7.816, 6.731, 17.778], [9.544, 4.123, 19.108], [1.05, 3.0, 18.974], [6.467, 10.472, 17.468], [0.812, 5.702, 21.741], [9.564, 8.29, 22.827], [0.814, 4.328, 23.213], [0.813, 1.886, 23.259], [1.363, 4.802, 14.135], [2.564, 8.291, 22.833], [2.563, 1.569, 21.44], [7.252, 0.82, 12.806], [0.596, 1.456, 17.739], [9.564, 3.036, 22.84], [6.063, 3.035, 22.838], [8.764, 9.708, 15.009], [0.794, 6.727, 17.893], [7.812, 4.328, 23.214], [1.143, 7.41, 15.93], [2.562, 4.293, 21.257], [0.83, 8.215, 19.306], [7.847, 8.149, 19.312], [4.312, 0.453, 21.726], [0.809, 7.141, 23.262], [6.063, 1.569, 21.444], [7.844, 1.544, 17.885], [2.625, 4.225, 19.176], [7.813, 1.886, 23.26], [2.423, 9.544, 19.183], [4.125, 2.917, 19.015], [4.885, 10.134, 12.897], [5.908, 7.886, 17.691], [0.812, 9.581, 23.199], [9.468, 1.15, 14.764], [7.813, 0.456, 21.727], [3.002, 8.111, 17.93], [4.38, 5.488, 19.57], [6.222, 9.373, 19.095], [2.563, 3.035, 22.836], [6.119, 2.592, 17.575], [3.161, 1.375, 14.541], [9.806, 2.922, 13.866], [9.612, 5.503, 17.635], [9.793, 0.13, 12.765], [3.847, 2.666, 15.959], [9.513, 0.189, 17.65], [4.379, 1.295, 17.51], [7.838, 7.178, 15.769], [7.832, 1.752, 15.712], [6.481, 9.133, 15.377], [7.779, 5.447, 19.516], [9.721, 7.872, 15.116], [1.191, 9.489, 12.648], [0.604, 1.518, 15.775], [7.762, 8.881, 12.163], [2.759, 9.024, 15.965], [4.316, 6.477, 17.39], [4.796, 8.604, 10.726], [6.065, 3.445, 15.289]]}, "run_times": ["melt and quench of 2 cells with the learned potential PET-MAD, 64 runs (164 atoms): 2,007 to 5,425 s each on 4 vCPUs (AMD EPYC, Intel Xeon).", "r²SCAN relaxation, 127 runs (164 atoms): 134 to 1,088 s each on 16 vCPUs (AMD EPYC, Intel Xeon).", "HSE06 single point, 4 runs (164 atoms): 428 to 749 s each on 16 vCPUs (AMD EPYC)."]}